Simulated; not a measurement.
{"material": "amorphous SiO₂/largely crystalline HfO₂ with an oxide layer of 75% Lu and 25% Nb", "family": "dipole layers between amorphous silica and largely crystalline hafnia", "design": {"dopant": "Lu", "codopant": "Nb", "share": 25}, "added_cations_1e14_per_cm2": {"Lu": 5.44, "Nb": 1.81}, "method": "Learned potentials made this structure. NEP89 quenched the two films, and PET-MAD relaxed them, and then, with every mass set to 25 u, melted the middle of the stack at 5000 K, held it at 3200 K for 4.5 ps, cooled it to 1400 K in 9 ps and then to 100 K, and relaxed it. r²SCAN at 500 eV (PAW, Γ point, dipole correction) then relaxed it for up to 12 steps, towards 0.12 eV/Å. Atoms tagged 0 stayed where the potentials put them, and those tagged 2 moved as one body. The undoped stacks' and crystalline oxides' values were calculated beforehand in the DFT code, with the same PAW files. A threshold shift is the vacuum step of a blank, which is the same stack with a layer of HfO₂, less this stack's.", "check_against_measurements": "This method missed its check: for six elements, differences between mean shifts were 0.32 V off, where 0.25 was allowed and predicting no change gives 0.44. That supports a large change's direction, and not its size. The other quantities are unchecked. No measured shift was compared for Lu. No measured shift was compared for Nb.", "limits": "There is no silicon channel, gate metal or fixed charge, and the layer was put at the interface by hand. The potentials have no explicit long-range electrostatics. PET-MAD's energies favour large dipoles more than r²SCAN's do, so it probably exaggerates differences between layers. The slab's free faces can set its gap. The melt's height is fixed by an assumed volume for each oxide, which the added thickness mostly repeats.", "note": "This is one small glass. Its step scatters from glass to glass by 0.6 to 1.2 V, depending on the layer, so only the mean of many is a prediction. A state's shares are as the DFT code divides it among the atoms, and another division would give other shares.", "zero_of_the_shifts": "The blank only adds HfO₂ to HfO₂, which should shift nothing, yet its vacuum step lies 0.26 ± 0.05 V from that of the stack with no layer, for an unknown cause. So the zero of these shifts is unsure by about that much, and those from the blank were mostly more negative than the measured ones. This layer's mean shift is negative from the blank and positive from the stack with no layer, so the calculation doesn't show which way it moves a threshold.", "threshold_shift_of_all_cells_V": {"mean": -0.088, "standard_error": 0.078, "cells": 126, "mean_from_the_stack_with_no_layer": 0.186}, "r2SCAN": {"vacuum_step_hafnia_less_silica_eV": -2.054, "slab_gap_eV": 3.967, "highest_filled_state_shares": {"Si": 0.02, "O": 0.87, "Hf": 0.01, "Lu": 0.07, "Nb": 0.02}, "lowest_empty_state_shares": {"Si": 0.0, "O": 0.39, "Hf": 0.61, "Lu": 0.0, "Nb": 0.0}, "threshold_shift_V": 0.438, "largest_force_left_eV_per_angstrom": 0.114, "dopants": {"Lu": {"effective_coordination_number": 5.02, "oxygen_bond_angstrom": 2.2, "share_of_its_oxygens_on_Si": 0.68, "share_of_its_oxygens_on_Hf": 0.32}, "Nb": {"effective_coordination_number": 3.54, "oxygen_bond_angstrom": 1.86, "share_of_its_oxygens_on_Si": 0.38, "share_of_its_oxygens_on_Hf": 0.25}}, "Si_O_Si_bridges": 38, "oxygens_on_one_Si": 20, "O_O_bonds": 0}, "structure_from_the_learned_potentials": {"cell_angstrom": [10.5, 10.5, 29.0], "elements": "Si O Si O O O O O O Si O O O O Si Si O Si O Si O O O O Si O Si Si O O Si O O Si Si Si O O O Si O Si O O O Si Si Si Si O O O O O O O O O O O Si Si O O Si O O Si O O O O Hf O O O O O O O O O O O Hf Hf Hf O Hf O O O O O Hf Hf O O Hf O Hf O O O Hf O O O O Hf Hf O O Hf O O O O Hf Hf O O Hf Hf O O Hf O O Hf O O O Hf Hf O O O Hf O Hf O Hf O O Lu Nb Lu O O O O O Lu O O O Lu O O Lu O Lu O O Nb", "tags": "1110101011001010111000011000011000001001101011011110011011100010000111001111212221121112122211122121222212112221222121112112111221111221122122221111111111111111111111", "positions_angstrom": [[1.775, 9.072, 13.517], [0.133, 0.798, 10.19], [3.891, 4.666, 14.896], [9.895, 1.526, 6.078], [7.681, 3.427, 12.947], [2.95, 8.216, 5.356], [3.25, 8.434, 13.13], [3.954, 6.67, 8.78], [0.542, 1.562, 12.714], [0.119, 0.34, 11.738], [7.539, 0.433, 5.309], [5.524, 9.154, 5.281], [1.51, 6.801, 11.826], [8.316, 4.594, 7.721], [7.702, 9.785, 11.377], [4.426, 3.384, 8.604], [2.95, 3.247, 12.478], [7.222, 4.727, 8.929], [2.015, 2.554, 10.194], [0.412, 2.685, 6.621], [1.203, 8.597, 7.267], [1.874, 0.763, 8.245], [1.94, 2.366, 6.204], [6.924, 6.23, 9.55], [6.774, 6.892, 11.044], [10.326, 4.081, 6.056], [7.068, 9.426, 5.751], [8.041, 10.284, 8.35], [0.317, 2.795, 8.25], [5.128, 9.031, 9.909], [9.414, 3.606, 16.107], [9.375, 7.399, 7.301], [2.1, 6.208, 6.85], [9.219, 7.242, 5.684], [4.06, 9.236, 6.01], [2.875, 1.327, 7.055], [1.008, 9.542, 12.112], [3.12, 4.274, 8.275], [8.546, 5.795, 5.359], [8.338, 4.372, 11.784], [6.534, 10.296, 12.346], [1.636, 7.568, 6.077], [5.305, 7.157, 11.657], [5.764, 4.244, 8.25], [7.938, 3.967, 10.233], [3.32, 2.409, 11.136], [8.265, 1.59, 6.186], [4.037, 8.289, 9.034], [1.375, 7.394, 10.317], [4.518, 3.018, 10.201], [7.636, 10.342, 9.872], [0.289, 7.352, 5.151], [3.415, 0.221, 6.011], [7.752, 8.173, 11.257], [2.649, 8.423, 9.981], [9.588, 9.929, 8.015], [9.781, 4.821, 12.335], [3.55, 0.918, 11.711], [9.033, 0.024, 12.013], [7.849, 1.303, 7.765], [10.303, 8.498, 8.065], [2.657, 5.803, 8.325], [1.507, 6.037, 9.408], [7.112, 9.356, 7.383], [8.732, 4.411, 6.177], [4.313, 8.902, 7.562], [8.168, 8.371, 5.15], [1.038, 1.734, 9.24], [0.121, 4.732, 16.06], [0.054, 8.114, 9.648], [4.19, 2.051, 7.701], [7.878, 3.098, 5.685], [4.075, 10.267, 18.265], [5.879, 5.982, 18.237], [0.625, 5.922, 20.19], [2.676, 8.873, 18.648], [0.623, 4.295, 23.85], [4.152, 3.392, 19.954], [4.125, 4.296, 23.85], [0.624, 9.545, 23.85], [9.376, 1.886, 21.84], [4.153, 0.789, 20.081], [8.908, 6.798, 14.658], [7.625, 9.544, 23.849], [7.49, 9.954, 18.402], [4.059, 4.837, 18.344], [6.025, 7.247, 19.722], [4.126, 9.544, 23.85], [2.187, 7.264, 19.728], [5.875, 9.862, 22.03], [5.873, 1.888, 21.84], [9.376, 9.861, 22.029], [7.838, 8.433, 19.662], [0.258, 8.958, 16.818], [0.661, 4.674, 18.179], [2.374, 8.394, 23.421], [4.121, 7.104, 23.788], [0.805, 8.025, 14.299], [9.376, 3.144, 23.422], [2.239, 0.874, 18.23], [4.125, 5.729, 22.32], [7.627, 4.295, 23.85], [7.627, 7.103, 23.79], [4.126, 1.854, 23.797], [9.371, 7.109, 19.769], [2.374, 4.613, 22.032], [5.548, 8.902, 18.685], [7.92, 4.364, 16.025], [9.376, 4.608, 22.028], [5.875, 3.144, 23.423], [9.376, 8.393, 23.421], [2.158, 10.485, 14.254], [0.625, 7.102, 23.794], [4.126, 0.482, 22.324], [2.369, 7.14, 21.836], [4.088, 6.331, 20.079], [0.626, 1.854, 23.796], [2.551, 5.334, 14.191], [5.266, 1.987, 16.248], [0.762, 10.0, 18.435], [2.377, 1.892, 21.842], [2.229, 6.046, 18.185], [9.357, 1.993, 19.654], [2.375, 3.146, 23.425], [0.614, 0.756, 20.204], [4.142, 3.023, 14.869], [2.333, 2.255, 19.704], [5.876, 4.612, 22.032], [5.876, 7.137, 21.838], [5.86, 2.209, 19.715], [7.626, 5.957, 20.213], [9.082, 9.939, 14.55], [7.65, 3.19, 19.707], [7.626, 0.479, 22.323], [0.624, 5.731, 22.32], [7.578, 0.699, 20.187], [0.4, 8.452, 19.691], [7.625, 1.853, 23.792], [0.626, 0.481, 22.323], [2.411, 3.552, 18.105], [7.627, 5.728, 22.321], [9.378, 7.137, 21.838], [5.875, 8.394, 23.42], [2.376, 9.865, 22.033], [9.489, 3.21, 17.736], [7.239, 5.302, 14.233], [9.404, 8.515, 15.549], [0.39, 5.872, 13.865], [9.462, 2.444, 15.062], [5.092, 5.404, 14.011], [9.355, 0.413, 18.306], [1.559, 2.657, 15.137], [6.016, 0.891, 18.115], [3.557, 6.389, 12.596], [9.424, 5.914, 18.205], [4.154, 0.399, 16.42], [5.607, 3.354, 17.852], [8.208, 1.375, 13.854], [6.735, 1.406, 15.258], [4.07, 5.122, 16.404], [4.596, 9.599, 11.804], [7.409, 5.756, 12.056], [7.578, 4.691, 18.184], [8.016, 8.785, 16.832], [0.508, 3.276, 19.754], [2.184, 1.87, 13.774]]}, "structure_after_r2SCAN": {"cell_angstrom": [10.5, 10.5, 29.0], "elements": "Si O Si O O O O O O Si O O O O Si Si O Si O Si O O O O Si O Si Si O O Si O O Si Si Si O O O Si O Si O O O Si Si Si Si O O O O O O O O O O O Si Si O O Si O O Si O O O O Hf O O O O O O O O O O O Hf Hf Hf O Hf O O O O O Hf Hf O O Hf O Hf O O O Hf O O O O Hf Hf O O Hf O O O O Hf Hf O O Hf Hf O O Hf O O Hf O O O Hf Hf O O O Hf O Hf O Hf O O Lu Nb Lu O O O O O Lu O O O Lu O O Lu O Lu O O Nb", "tags": "1110101011001010111000011000011000001001101011011110011011100010000111001111212221121112122211122121222212112221222121112112111221111221122122221111111111111111111111", "positions_angstrom": [[1.58, 9.082, 13.486], [0.058, 0.793, 10.136], [3.575, 4.672, 14.872], [9.895, 1.526, 6.078], [7.481, 3.4, 12.898], [2.95, 8.216, 5.356], [3.058, 8.412, 13.133], [3.954, 6.67, 8.78], [0.398, 1.601, 12.641], [-0.003, 0.365, 11.688], [7.539, 0.433, 5.309], [5.524, 9.154, 5.281], [1.324, 6.799, 11.818], [8.316, 4.594, 7.721], [7.602, 9.762, 11.35], [4.426, 3.384, 8.604], [2.857, 3.274, 12.458], [7.206, 4.732, 8.908], [1.983, 2.528, 10.194], [0.412, 2.685, 6.621], [1.203, 8.597, 7.267], [1.874, 0.763, 8.245], [1.94, 2.366, 6.204], [6.885, 6.235, 9.532], [6.67, 6.874, 11.024], [10.326, 4.081, 6.056], [7.068, 9.426, 5.751], [8.041, 10.284, 8.35], [0.317, 2.795, 8.25], [5.085, 9.037, 9.934], [9.033, 3.506, 16.06], [9.375, 7.399, 7.301], [2.1, 6.208, 6.85], [9.219, 7.242, 5.684], [4.06, 9.236, 6.01], [2.875, 1.327, 7.055], [0.882, 9.559, 12.052], [3.12, 4.274, 8.275], [8.546, 5.795, 5.359], [8.204, 4.328, 11.76], [6.428, 10.301, 12.306], [1.636, 7.568, 6.077], [5.194, 7.115, 11.65], [5.764, 4.244, 8.25], [7.862, 3.939, 10.207], [3.281, 2.425, 11.143], [8.265, 1.59, 6.186], [4.017, 8.287, 9.035], [1.311, 7.383, 10.308], [4.486, 3.031, 10.21], [7.574, 10.304, 9.849], [0.289, 7.352, 5.151], [3.415, 0.221, 6.011], [7.651, 8.147, 11.287], [2.626, 8.385, 10.019], [9.588, 9.929, 8.015], [9.64, 4.758, 12.315], [3.514, 0.939, 11.726], [8.92, 0.031, 11.972], [7.849, 1.303, 7.765], [10.303, 8.498, 8.065], [2.657, 5.803, 8.325], [1.51, 6.03, 9.414], [7.112, 9.356, 7.383], [8.732, 4.411, 6.177], [4.313, 8.902, 7.562], [8.168, 8.371, 5.15], [1.015, 1.721, 9.229], [-0.265, 4.634, 16.034], [0.012, 8.105, 9.638], [4.19, 2.051, 7.701], [7.878, 3.098, 5.685], [3.626, 10.242, 18.166], [5.431, 5.97, 18.17], [0.146, 5.901, 20.119], [2.226, 8.87, 18.616], [0.142, 4.289, 23.77], [3.704, 3.369, 19.882], [3.643, 4.29, 23.77], [0.143, 9.539, 23.77], [8.895, 1.88, 21.761], [3.702, 0.763, 19.994], [8.636, 6.753, 14.607], [7.143, 9.538, 23.77], [7.048, 9.909, 18.305], [3.599, 4.827, 18.283], [5.558, 7.233, 19.638], [3.644, 9.538, 23.77], [1.709, 7.25, 19.643], [5.394, 9.855, 21.95], [5.392, 1.882, 21.761], [8.894, 9.855, 21.95], [7.374, 8.397, 19.564], [-0.105, 8.97, 16.725], [0.206, 4.648, 18.125], [1.893, 8.388, 23.341], [3.64, 7.098, 23.708], [0.546, 8.07, 14.239], [8.894, 3.138, 23.343], [1.796, 0.863, 18.141], [3.644, 5.723, 22.24], [7.146, 4.289, 23.771], [7.146, 7.096, 23.711], [3.645, 1.848, 23.717], [8.896, 7.069, 19.686], [1.893, 4.607, 21.952], [5.098, 8.882, 18.593], [7.547, 4.275, 15.941], [8.894, 4.602, 21.948], [5.394, 3.138, 23.344], [8.894, 8.387, 23.341], [1.944, 10.505, 14.202], [0.144, 7.096, 23.714], [3.645, 0.476, 22.245], [1.888, 7.134, 21.756], [3.616, 6.308, 20.002], [0.144, 1.848, 23.716], [2.278, 5.339, 14.112], [4.942, 1.92, 16.186], [0.316, 9.99, 18.362], [1.895, 1.886, 21.762], [1.752, 6.04, 18.112], [8.895, 1.966, 19.576], [1.894, 3.14, 23.345], [0.159, 0.734, 20.131], [3.826, 3.04, 14.889], [1.879, 2.229, 19.622], [5.395, 4.606, 21.952], [5.394, 7.131, 21.758], [5.41, 2.179, 19.639], [7.153, 5.93, 20.135], [8.682, 9.861, 14.448], [7.19, 3.166, 19.646], [7.145, 0.473, 22.243], [0.143, 5.725, 22.24], [7.103, 0.668, 20.112], [-0.084, 8.413, 19.57], [7.144, 1.846, 23.712], [0.145, 0.475, 22.244], [1.958, 3.544, 18.054], [7.146, 5.722, 22.241], [8.897, 7.131, 21.758], [5.394, 8.388, 23.34], [1.895, 9.859, 21.953], [9.035, 3.159, 17.702], [6.965, 5.275, 14.162], [9.049, 8.481, 15.48], [0.169, 5.913, 13.774], [9.108, 2.278, 15.098], [4.819, 5.379, 14.02], [8.898, 0.381, 18.25], [1.252, 2.669, 15.056], [5.59, 0.872, 18.025], [3.384, 6.372, 12.535], [8.953, 5.89, 18.116], [3.759, 0.382, 16.329], [5.174, 3.339, 17.78], [7.877, 1.314, 13.75], [6.348, 1.328, 15.116], [3.625, 5.182, 16.369], [4.46, 9.58, 11.823], [7.28, 5.715, 12.024], [7.112, 4.643, 18.102], [7.638, 8.771, 16.75], [0.05, 3.246, 19.694], [1.993, 1.9, 13.746]]}, "run_times": ["melt and quench of 2 cells with the learned potential PET-MAD, 64 runs (166 atoms): 3,004 to 6,030 s each on 4 vCPUs (AMD EPYC).", "r²SCAN relaxation, 127 runs (166 atoms): 113 to 1,209 s each on 16 vCPUs (AMD EPYC, Intel Xeon).", "HSE06 single point, 4 runs (166 atoms): 428 to 587 s each on 16 vCPUs (AMD EPYC)."]}